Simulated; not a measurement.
{"film": "fluorosilicate glass (SiOF) with 7% F", "guest": "Ta", "method": "Plane-wave PAW DFT in our DFT code, at Γ, in fixed periodic cells with one added atom of the guest. Many starts were proposed by a learned potential, and r²SCAN found every structure here, with a cutoff of 330 eV, coarse grids and a held total spin. Energies are single points at those structures, with a free spin and the program's search for lower electronic states, in r²SCAN, r²SCAN+rVV10 and PBEsol at 570 eV, and in HSE06 and DD-PBE0 at 510 eV. (The cutoffs are smooth, and the program's warnings quote their upper ends, 10% higher.) Another method may prefer another site, spin or path than r²SCAN's. DD-PBE0 is PBE0 with 1/ε∞ of exact exchange, here 0.48. A full shell with a wide gap was tested for a magnetic state only in r²SCAN. There is no spin–orbit coupling, and no thermal or zero-point term. A cell's highest filled and lowest empty Kohn–Sham levels are given where they lie at the guest, shifted for its images, which can put them outside the gap.", "cells": "The film is modelled by 5 periodic cells, with no surface, which were chosen from 12 for a low energy and a wide gap. Each was built from chosen groups, with no dangling bond, by Wooten, Winer and Weaire's bond switching on our own rough springs, at a chosen 2.1 g/cm³, so its chemistry is assumed, and a deposited film has more defects. The learned potential PET-MAD-S 1.6 then relaxed each, with or without a brief anneal, and kept whichever of 50 or more local disturbances lowered it, and r²SCAN+rVV10 relaxed it to zero stress. This record uses 3 of them.", "check_against_measurements": "We found no measured energy of solution or charge level to check these against. Ten ions' bonds in silica, two silicate glasses and As₂Se₃ were a mean of 3.7% from those in X-ray absorption, and mostly too long, which missed our mark of 3%. The measured ions have compensating charges nearby, which these lack, and six are in a glass of another composition.", "known_errors": "Cells scatter by a median 0.14 eV, and in 10 trials another seed's first search moved the stablest energy by a mean of 0.15 eV (each about 6% of a typical one), and at worst by 0.65 eV. In cells four times as large, 9 energies at charge +1 moved by a mean of 0.02 eV (about 1%), 16 at +2 by 0.10 eV (2%), and 10 at higher charges by 0.25 eV (5%), and at worst by 0.53 eV. About a tenth of charged sites have a potential that is centred away from the guest, and can be further off. VASP's r²SCAN, at the same structures, differed from 21 energies of solution by a mean of 0.04 eV (1.5%). A search twice as hard found a site over 0.1 eV lower for 16 of 81 charges, and ended that much higher for 3. Real films have rarer and deeper sites, and other defects, than a few small cells do, and their density may differ.", "film_alone": {"atoms_in_a_cell": {"Si": 36, "F": 8, "O": 68}, "density_g_per_cm3": 2.2, "r²SCAN_permittivity_at_Γ_as_a_median_of_three_cells": {"static": 3.58, "optical": 2.07}, "gap_at_Γ_eV": {"r²SCAN": 6.57, "r²SCAN+rVV10": 6.45, "PBEsol": 5.86, "HSE06": 7.68, "DD-PBE0": 10.86}}, "definitions": "An energy of solution is that of moving one atom from its own crystal (bcc Ta, relaxed in each semilocal method on a dense mesh), or from the vacuum, to the lowest site found in a cell. Any electrons go to or from the middle of that method's gap. A real contact sets another Fermi level, and each eV higher adds the charge × 1 eV, so a negative energy needn't mean that the metal dissolves. A charge is the whole cell's, and needn't be the guest's oxidation state. Its images are corrected by Kumagai and Oba's scheme. Charges from 0 to +3 were tried. A learned potential relaxed over 100 starts in a cell, in its voids and its bonds, and at each charge r²SCAN relaxed the lowest few and some others. The guest replaces no atom, so a slow reaction with the film could end lower. A charge has values only if r²SCAN leaves no loose electron, hole or spin in the film in at least half of the cells, though the film's own bonds may take up or give a pair of electrons. A level under 0 or over the gap lies in a band. Two of the film's atoms count as bonded up to 0.33 Å over their covalent radii's sum, unless both are Si, Ge, B or P and they share two or more N, O or C neighbours. A bond is listed as broken or made only if their distance also changes by over 0.5 Å, and a metal's contacts with metals, Si or Ge aren't listed.", "stablest_charge_at_mid-gap": {"r²SCAN": "0", "r²SCAN+rVV10": "0", "PBEsol": "+1", "DD-PBE0": "+1"}, "its_mean_energy_of_solution_eV": {"from_its_crystal": {"r²SCAN": 3.49, "r²SCAN+rVV10": 3.48, "PBEsol": 3.73}, "from_the_free_atom": {"r²SCAN": -4.43, "r²SCAN+rVV10": -4.83, "PBEsol": -5.2, "HSE06": -3.91, "DD-PBE0": -3.58}}, "references'_moments_μB": {"the_free_atom": 3.0}, "mean_charge_levels_over_the_valence_edge_eV": {"r²SCAN": {"+3/+2": 1.36, "+2/+1": 1.78, "+1/0": 2.95}, "r²SCAN+rVV10": {"+3/+2": 1.4, "+2/+1": 1.77, "+1/0": 2.96}, "PBEsol": {"+3/+1": 1.22, "+1/0": 2.97}, "HSE06": {"+3/+2": 2.18, "+2/+1": 2.66, "+1/0": 3.81}, "DD-PBE0": {"+3/+2": 4.06, "+2/+1": 4.88, "+1/0": 5.55}}, "methods_agree_on": {"the_stablest_charge": false, "the_sign_from_its_crystal": true, "the_sign_from_the_free_atom": true}, "by_charge": {"0": {"mean_from_its_crystal_eV": {"r²SCAN": 3.49, "r²SCAN+rVV10": 3.48, "PBEsol": 3.77}, "mean_from_the_free_atom_eV": {"r²SCAN": -4.43, "r²SCAN+rVV10": -4.83, "PBEsol": -5.16, "HSE06": -3.91, "DD-PBE0": -3.46}, "r²SCAN_lowest_sites": {"cell 1": {"from_its_crystal_eV": 3.24, "film's_bonds_changed": {"broken": {"Si–F": 1, "Si–O": 2}, "made": {"Si–O": 1}}, "neighbours_Å": "F 1.86, O 1.87, Si 2.57, Si 2.58, O 2.66", "guest's_Bader_charge_e": 1.84, "cell's_moment_μB": 1.0, "guest's_Hirshfeld_moment_μB": 0.78, "highest_filled_level": {"over_the_film's_valence_edge_eV": 2.87, "share_on_the_guest": 0.7}, "lowest_empty_level": {"over_the_film's_valence_edge_eV": 4.93, "share_on_the_guest": 0.62}, "atoms_within_3.6_Å_of_the_guest_xyz": "F -0.53 1.74 0.41; O -0.57 -1.74 -0.36; Si 1.06 -0.36 2.31; Si 2.47 -0.32 -0.64; O -2.01 0.48 -1.68; O -0.19 0.19 3.22; O -0.07 2.05 -2.52; Si -1.32 -2.74 -1.41; F 2.55 -1.05 -2.07; O 3.19 -1.38 0.39; Si -1.37 1.25 -2.99; F 1.28 -1.86 2.79"}, "cell 2": {"from_its_crystal_eV": 3.84, "film's_bonds_changed": {"broken": {"Si–F": 2}}, "neighbours_Å": "F 1.84, F 1.86, Si 2.65, Si 2.67, O 2.93", "guest's_Bader_charge_e": 1.83, "cell's_moment_μB": 1.0, "guest's_Hirshfeld_moment_μB": 0.82, "highest_filled_level": {"over_the_film's_valence_edge_eV": 2.73, "share_on_the_guest": 0.74}, "lowest_empty_level": {"over_the_film's_valence_edge_eV": 4.87, "share_on_the_guest": 0.66}, "atoms_within_3.6_Å_of_the_guest_xyz": "F -0.61 1.59 -0.71; F -0.45 -1.75 0.43; Si -0.27 0.13 2.63; Si 2.56 0.03 -0.76; O -2.09 -1.02 -1.77; O 0.10 -2.10 -2.52; O 0.52 -1.22 3.12; O -3.39 -0.40 0.36; O 3.13 1.44 -0.14"}, "cell 3": {"from_its_crystal_eV": 3.4, "film's_bonds_changed": {"broken": {"Si–O": 2}}, "neighbours_Å": "O 1.88, O 1.89, F 2.46, Si 2.59, Si 2.62", "guest's_Bader_charge_e": 1.87, "cell's_moment_μB": 1.0, "guest's_Hirshfeld_moment_μB": 0.82, "highest_filled_level": {"over_the_film's_valence_edge_eV": 2.73, "share_on_the_guest": 0.72}, "lowest_empty_level": {"over_the_film's_valence_edge_eV": 4.75, "share_on_the_guest": 0.64}, "atoms_within_3.6_Å_of_the_guest_xyz": "O 0.18 -1.07 -1.54; O -0.12 0.11 1.88; F -1.90 -1.49 0.46; Si -1.09 1.96 -1.30; Si 1.86 1.77 0.54; O 0.12 2.29 -2.38; Si 0.55 -0.06 3.36; F 2.51 1.31 1.95; Si -0.22 -1.73 -2.97; O 1.03 3.15 0.95; O -1.29 3.31 -0.40"}}}, "+1": {"mean_from_its_crystal_eV": {"r²SCAN": 3.83, "r²SCAN+rVV10": 3.74, "PBEsol": 3.73}, "mean_from_the_free_atom_eV": {"r²SCAN": -4.08, "r²SCAN+rVV10": -4.56, "PBEsol": -5.2, "HSE06": -3.88, "DD-PBE0": -3.58}, "r²SCAN_lowest_sites": {"cell 1": {"from_its_crystal_eV": 3.5, "charge_correction_in_that_eV": 0.5, "film's_bonds_changed": {"broken": {"Si–F": 1, "Si–O": 2}, "made": {"Si–Si": 1}}, "neighbours_Å": "O 1.84, O 1.86, F 1.88, O 2.23, O 2.46, Si 2.68", "cell's_moment_μB": 0, "highest_filled_level": {"over_the_film's_valence_edge_eV": -0.02, "share_on_the_guest": 0.3}, "lowest_empty_level": {"over_the_film's_valence_edge_eV": 3.57, "share_on_the_guest": 0.59}, "atoms_within_3.6_Å_of_the_guest_xyz": "O 0.59 -0.49 1.67; O 1.66 -0.31 -0.79; F -0.91 1.44 0.80; O -1.85 0.15 -1.24; O -0.02 1.65 -1.82; Si -0.93 -2.46 -0.52; Si -1.36 1.06 -2.54; Si 3.23 -0.43 -0.32; Si 0.80 -0.25 3.29; O -0.21 -2.94 -1.89; Si -3.21 -0.88 -1.17; O -2.54 -2.30 -0.84"}, "cell 2": {"from_its_crystal_eV": 4.11, "charge_correction_in_that_eV": 0.46, "film's_bonds_changed": {"broken": {"Si–O": 3}}, "neighbours_Å": "O 1.86, O 1.87, O 1.89, O 2.08", "guest's_Bader_charge_e": 2.49, "cell's_moment_μB": 0, "highest_filled_level": {"over_the_film's_valence_edge_eV": 2.06, "share_on_the_guest": 0.29}, "lowest_empty_level": {"over_the_film's_valence_edge_eV": 4.12, "share_on_the_guest": 0.4}, "atoms_within_3.6_Å_of_the_guest_xyz": "O 0.20 0.32 -1.82; O -0.41 1.52 1.01; O -1.29 -1.38 0.09; O 0.91 -1.11 1.51; Si 2.43 -0.68 0.62; O 2.19 2.19 -0.17; F 0.79 -2.88 -1.18; Si 1.43 0.36 -2.91; Si -0.89 2.01 2.51; Si -2.33 -2.33 -0.71; O 2.56 1.10 2.11"}, "cell 3": {"charge_correction_in_that_eV": 0.47, "film's_bonds_changed": {"broken": {"Si–O": 4}, "made": {"Si–Si": 1, "Si–O": 1}}, "neighbours_Å": "O 1.84, O 1.85, O 1.89, O 2.35, Si 2.59", "guest's_Bader_charge_e": 2.51, "cell's_moment_μB": 0, "highest_filled_level": {"over_the_film's_valence_edge_eV": 0.82, "share_on_the_guest": 0.25}, "lowest_empty_level": {"over_the_film's_valence_edge_eV": 3.52, "share_on_the_guest": 0.47}, "atoms_within_3.6_Å_of_the_guest_xyz": "O -0.16 -0.86 1.62; O 1.80 0.06 -0.42; O -1.01 1.52 0.48; O -1.18 0.44 -1.98; Si -1.42 -2.03 -0.75; Si -2.74 -0.21 -1.54; Si -2.61 1.66 0.70; Si 2.98 1.23 -0.30; O 2.24 2.46 0.43; F -1.53 -3.01 0.50; O -0.15 2.82 -1.98; Si -0.56 -1.77 2.93; O -3.35 0.91 -0.53; Si -0.94 1.81 -2.94"}}}, "+2": {"mean_from_its_crystal_eV": {"r²SCAN": 5.34, "r²SCAN+rVV10": 5.2, "PBEsol": 5.5}, "mean_from_the_free_atom_eV": {"r²SCAN": -2.58, "r²SCAN+rVV10": -3.11, "PBEsol": -3.43, "HSE06": -2.69, "DD-PBE0": -3.03}, "r²SCAN_lowest_sites": {"cell 1": {"from_its_crystal_eV": 5.15, "charge_correction_in_that_eV": 1.72, "film's_bonds_changed": {"broken": {"Si–O": 1}}, "neighbours_Å": "O 1.82, O 2.16, O 2.25, O 2.27, F 2.33, Si 2.45", "guest's_Bader_charge_e": 2.17, "cell's_moment_μB": 1.0, "guest's_Hirshfeld_moment_μB": 0.82, "highest_filled_level": {"over_the_film's_valence_edge_eV": 0.22, "share_on_the_guest": 0.69}, "lowest_empty_level": {"over_the_film's_valence_edge_eV": 2.35, "share_on_the_guest": 0.66}, "atoms_within_3.6_Å_of_the_guest_xyz": "O 1.71 -0.24 -0.56; O -1.47 -1.02 1.22; O -1.39 -0.03 -1.77; O -1.35 1.82 -0.14; F 0.84 0.65 2.07; Si -0.38 -2.31 0.71; Si -2.00 1.55 -1.66; Si 2.97 -1.33 -0.63; O 0.30 -2.96 2.01"}, "cell 2": {"from_its_crystal_eV": 5.41, "charge_correction_in_that_eV": 1.71, "film's_bonds_changed": {"broken": {"Si–O": 2}}, "neighbours_Å": "O 1.83, O 1.85, O 2.08, F 2.25, O 2.31, F 2.39, O 2.84", "guest's_Bader_charge_e": 2.62, "cell's_moment_μB": 1.0, "guest's_Hirshfeld_moment_μB": 0.76, "highest_filled_level": {"over_the_film's_valence_edge_eV": 1.2, "share_on_the_guest": 0.63}, "lowest_empty_level": {"over_the_film's_valence_edge_eV": 2.91, "share_on_the_guest": 0.64}, "atoms_within_3.6_Å_of_the_guest_xyz": "O 1.10 -0.05 1.46; O 0.20 1.71 -0.68; O 1.15 -0.97 -1.45; F -1.44 -0.51 -1.66; O -0.20 -2.30 0.02; F -1.57 1.39 1.17; O -1.28 -1.45 2.08; Si 0.65 -2.57 -1.37; Si 2.51 0.09 -2.07; Si -0.95 -2.88 1.39; Si 2.29 -0.30 2.57; Si 0.62 3.23 -1.10; O 3.49 -0.12 -0.81"}, "cell 3": {"from_its_crystal_eV": 5.47, "charge_correction_in_that_eV": 1.77, "film's_bonds_changed": {"broken": {"Si–O": 1}}, "neighbours_Å": "O 1.84, O 2.18, O 2.19, O 2.36, Si 2.69", "guest's_Bader_charge_e": 1.97, "cell's_moment_μB": 1.0, "guest's_Hirshfeld_moment_μB": 0.86, "highest_filled_level": {"over_the_film's_valence_edge_eV": -0.23, "share_on_the_guest": 0.75}, "lowest_empty_level": {"over_the_film's_valence_edge_eV": 1.85, "share_on_the_guest": 0.65}, "atoms_within_3.6_Å_of_the_guest_xyz": "O 1.18 1.41 0.03; O -0.04 -2.18 0.01; O -2.15 -0.13 -0.43; O 1.84 -1.09 1.01; Si -0.23 0.86 -2.54; Si 1.66 -2.36 -0.03; Si -2.72 1.32 -1.17; O -1.68 1.57 -2.36; Si 2.69 1.81 -0.61; O 2.23 -1.96 -1.45; O 1.15 0.09 3.19; O -2.39 -2.32 0.98; Si -1.05 -3.21 0.98; O 3.19 0.50 -1.43; Si -3.25 -1.42 -0.04; O -2.56 2.47 -0.05; Si 2.13 -1.08 2.68"}}}, "+3": {"mean_from_its_crystal_eV": {"r²SCAN": 7.27, "r²SCAN+rVV10": 7.02, "PBEsol": 7.16}, "mean_from_the_free_atom_eV": {"r²SCAN": -0.65, "r²SCAN+rVV10": -1.29, "PBEsol": -1.77, "HSE06": -1.03, "DD-PBE0": -1.66}, "r²SCAN_lowest_sites": {"cell 1": {"from_its_crystal_eV": 7.27, "charge_correction_in_that_eV": 3.61, "film's_bonds_changed": {"broken": {"Si–O": 3}, "made": {"Si–O": 1}}, "neighbours_Å": "O 1.81, O 1.82, O 1.84, F 2.16, F 2.26, O 2.29", "guest's_Bader_charge_e": 3.06, "cell's_moment_μB": 0, "lowest_empty_level": {"over_the_film's_valence_edge_eV": 1.31, "share_on_the_guest": 0.6}, "atoms_within_3.6_Å_of_the_guest_xyz": "O -1.46 0.94 -0.51; O -0.24 -0.28 1.78; O -0.36 -1.75 -0.43; F 2.16 0.03 0.06; F 0.69 -0.08 -2.15; O 0.97 2.02 0.49; Si 2.53 1.68 0.09; Si -0.47 -3.05 -1.44; Si -0.34 -1.02 3.26; Si -2.97 1.46 -1.02; Si 0.09 -0.96 -3.46"}, "cell 2": {"from_its_crystal_eV": 7.39, "charge_correction_in_that_eV": 3.79, "film's_bonds_changed": {"broken": {"Si–O": 2}}, "neighbours_Å": "O 1.79, O 1.83, O 2.04, F 2.18, F 2.26, O 2.27, O 2.30", "guest's_Bader_charge_e": 3.06, "cell's_moment_μB": 0, "highest_filled_level": {"over_the_film's_valence_edge_eV": -1.9, "share_on_the_guest": 0.01}, "lowest_empty_level": {"over_the_film's_valence_edge_eV": 0.92, "share_on_the_guest": 0.62}, "atoms_within_3.6_Å_of_the_guest_xyz": "O 1.28 -0.08 1.24; O 0.47 1.68 -0.57; O 1.13 -0.76 -1.51; F -1.42 -0.39 -1.61; F -1.67 1.33 0.74; O -0.11 -2.26 -0.20; O -1.15 -1.17 1.62; Si 0.77 -2.41 -1.61; Si -0.88 -2.77 1.16; Si 2.58 0.24 -2.29; Si 2.46 -0.18 2.43; Si 0.75 3.25 -1.12; O 3.46 0.19 -0.95"}, "cell 3": {"from_its_crystal_eV": 7.14, "charge_correction_in_that_eV": 3.83, "film's_bonds_changed": "none", "neighbours_Å": "O 2.19, O 2.21, O 2.23, O 2.25, O 2.27, O 2.28, O 2.29", "guest's_Bader_charge_e": 2.16, "cell's_moment_μB": 2.0, "guest's_Hirshfeld_moment_μB": 1.55, "highest_filled_level": {"over_the_film's_valence_edge_eV": -0.23, "share_on_the_guest": 0.71}, "lowest_empty_level": {"over_the_film's_valence_edge_eV": 1.85, "share_on_the_guest": 0.63}, "atoms_within_3.6_Å_of_the_guest_xyz": "O -0.71 -1.90 0.82; O 1.55 -1.57 0.07; O 2.04 0.83 0.39; O 0.64 0.76 -2.02; O -1.30 -0.63 -1.75; O -1.77 1.40 0.31; O -0.57 0.44 2.17; Si -2.18 0.71 1.77; Si 2.84 -0.55 -0.15; Si -0.91 0.71 -2.68; Si 0.72 -2.80 0.88; O -2.89 -0.70 1.48; Si -2.40 -2.13 0.91; O 0.96 3.18 0.56; O -1.81 1.93 -2.20; Si -2.18 2.61 -0.78; O 3.02 -0.34 -1.73; Si 2.39 2.47 0.70; Si 2.09 0.38 -2.82"}}}}, "doubts": ["Some of these results are doubtful; see the notes after them."], "notes_on_the_results": {"doubts": ["No lower charge than the stablest was tried.", "At charge +3, the cells' sites rank quite differently in DD-PBE0 than in r²SCAN, so the mean there is probably too high, and its levels unsure."]}, "run_times": ["the guest's starting places, by geometry alone, 3 runs: 8 to 9 s each on 4 vCPUs (AMD EPYC 9755).", "relaxations with a learned potential, and not DFT, 24 runs (113 atoms): 3 to 31 s each on one shared H100.", "relaxations at each charge, in r²SCAN at the searches' cutoff, in our DFT code, 3 runs (113 atoms): 222 to 253 s each on one H100.", "relaxations at each charge, in r²SCAN at the searches' cutoff, in our DFT code, 4 runs (113 atoms): 1,218 to 2,865 s each on 4 vCPUs (AMD EPYC 9755).", "single points in r²SCAN, then r²SCAN+rVV10, then PBEsol, with the search for lower states, in our DFT code, 15 runs (112 to 113 atoms): 63 to 450 s each on 8 vCPUs (AMD EPYC, AMD EPYC 9755).", "single points in HSE06, then DD-PBE0, with the search for lower states, in our DFT code, 3 runs (112 atoms): 13 to 17 s each on one H200.", "single points in HSE06, then DD-PBE0, with the search for lower states, in our DFT code, 12 runs (113 atoms): 28 to 66 s each on one H100.", "relaxations of the film with the guest taken out, in r²SCAN at the searches' cutoff, in our DFT code, 3 runs (112 atoms): 660 to 730 s each on 4 vCPUs (AMD EPYC 9755).", "single points in r²SCAN, with the search for lower states, in our DFT code, 2 runs (112 atoms): 54 to 115 s each on 8 vCPUs (AMD EPYC 9755).", "the free atom in r²SCAN, in our DFT code (1 atoms): 185 s on 8 vCPUs (Intel Xeon).", "the free atom in r²SCAN+rVV10, in our DFT code (1 atoms): 312 s on 8 vCPUs (Intel Xeon).", "the free atom in PBEsol, in our DFT code (1 atoms): 91 s on 8 vCPUs (AMD EPYC).", "the free atom in HSE06, in our DFT code (1 atoms): 146 s on 8 vCPUs (AMD EPYC).", "the free atom in DD-PBE0, in our DFT code (1 atoms): 642 s on 8 vCPUs (AMD EPYC 9755).", "the guest's own crystal, relaxed in r²SCAN, in our DFT code (1 atoms): 25 s on 8 vCPUs (Intel Xeon).", "the guest's own crystal, relaxed in r²SCAN+rVV10, in our DFT code (1 atoms): 25 s on 8 vCPUs (Intel Xeon).", "the guest's own crystal, relaxed in PBEsol, in our DFT code (1 atoms): 19 s on 8 vCPUs (AMD EPYC)."]}